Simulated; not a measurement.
{"formula": "BaCa2Zn4", "space_group": "Immm", "property": "electric field gradients and quadrupole couplings", "method": {"name": "r²SCAN", "program": "dft", "known_error": "In our tests on 74 crystals, 83 quadrupole couplings of various elements lay typically 10% from the measured ones, and within 25% four times in five, though small ones can be far off."}, "notes": ["The gradients are for atoms at rest. Vzz is the tensor's principal value of largest size. A coupling is the size of eQVzz/h, for the isotope's tabulated quadrupole moment Q (Stone, IAEA, INDC(NDS)-0833, 2021). A site's number counts its element's sites in the structure's order."], "caution": "Some of these results are doubtful; see the notes after them.", "structure": {"cell": {"a": 4.352, "b": 4.399, "c": 19.946}, "sites": [["Ba", "2a", 0, 0, 0], ["Ca", "4j", 0.5, 0, 0.3091], ["Zn", "4i", 0, 0, 0.4229], ["Zn", "4j", 0.5, 0, 0.1432]], "relaxed_in": "r²SCAN", "starting_structure": "a calculated one from the Alexandria database"}, "values": {"sites": {"Ba": {"Vzz_1e21_V_per_m2": 6.8, "asymmetry": 0.44, "isotope": "137Ba", "quadrupole_coupling_size_MHz": 38.8, "highest_NQR_line_MHz": 20.0}, "Ca": {"Vzz_1e21_V_per_m2": 0.73, "asymmetry": 0.53, "isotope": "43Ca", "quadrupole_coupling_size_MHz": 0.723, "highest_NQR_line_MHz": 0.151}, "Zn1": {"Vzz_1e21_V_per_m2": 5.17, "asymmetry": 0.28, "Vzz_axis": "along a", "isotope": "67Zn", "quadrupole_coupling_size_MHz": 15.3, "highest_NQR_line_MHz": 4.51}, "Zn2": {"Vzz_1e21_V_per_m2": 4.7, "asymmetry": 0.29, "Vzz_axis": "along a", "isotope": "67Zn", "quadrupole_coupling_size_MHz": 13.9, "highest_NQR_line_MHz": 4.09}}}, "ground_state": {"method": "r²SCAN", "program": "dft", "energy_above_hull_meV_per_atom": 60, "magnetic_order": "none"}, "notes_on_the_results": {"notes": ["At Ba and Ca, a coarser mesh of k-points may change the gradient by up to a quarter, or by 0.04 × 10²¹ V/m² where it is small."]}, "run_times": {"this_property": ["r²SCAN single point with electric field gradients, 2 runs (7 atoms): 13 s (1,125 k-points) and 23 s (2,352 k-points) on 16 vCPUs (AMD EPYC)."]}}